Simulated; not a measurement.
{"formula": "Ba4CuZn", "space_group": "P4/mmm", "property": "plasma frequency and Fermi velocity", "method": {"name": "r²SCAN+rVV10", "program": "The DFT code and BoltzTraP2 26.3.1", "known_error": "In our tests on 28 metals, its plasma frequencies missed the measured ones by 13% in the median and were mostly too high, most of all in the magnets Fe and FeSn, at 1.7 and 2.6 times the measured."}, "notes": ["BoltzTraP2 interpolated the bands from 225 irreducible k-points. The sums over the Fermi surface are at 300 K, without spin–orbit coupling. The plasma frequency is Drude's, unscreened. All electrons are taken to have one mean free path λ, which isn't calculated. Correlations that make electrons heavier are left out.", "These are the figures of the magnetic order that is given, and can change much with that order."], "caution": "The crystal's structure or ground state is in some doubt; see the notes after the results.", "values": {"plasma_frequency_eV": 2.87, "rms_fermi_velocity_1e5_m_per_s": 3.58, "resistivity_times_mean_free_path_1e-16_ohm_m2": 23.2, "lowest_plasma_frequency_eV": 2.05, "highest_plasma_frequency_eV": 3.2, "resistivity_times_mean_free_path_along_best_axis_1e-16_ohm_m2": 19.0, "resistivity_times_mean_free_path_along_worst_axis_1e-16_ohm_m2": 42.0, "spin_polarisation_of_current_percent": 4}, "structure": {"cell": {"a": 4.029, "c": 15.158}, "sites": [["Ba", "2g", 0, 0, 0.3724], ["Ba", "2h", 0.5, 0.5, 0.1211], ["Cu", "1a", 0, 0, 0], ["Zn", "1d", 0.5, 0.5, 0.5]], "relaxed_in": "r²SCAN+rVV10", "starting_structure": "a calculated one from the Alexandria database"}, "ground_state": {"method": "r²SCAN+rVV10", "program": "dft", "energy_above_hull_meV_per_atom": 34, "magnetic_order": "ferromagnetic", "kind_of_order_is_decided_in_this_method": false}, "notes_on_the_results": {"notes": ["The plasma frequency is 3.20 eV in the ab plane and 2.05 along c, with a root mean square of 2.87.", "The resistivity times λ is 19.0 × 10⁻¹⁶ Ω m² in the ab plane and 42.0 along c, with a harmonic mean of 23.2.", "The mean plasma frequency is 2.06 eV for the majority spin and 1.99 eV for the minority spin, which add in squares. In these sums the two spins have 0.51 and 0.50 states per eV and atom, with root-mean-square velocities of 3.63 and 3.53 × 10⁵ m/s. With one relaxation time, the current's spin polarisation is 4%, in favour of the majority spin.", "The remaining notes are on the crystal's structure and ground state.", "The magnetic order is undecided, since no order with opposed spins was tried. DFT often gives a metal weak moments that the real one lacks, so this one's may not be real."]}, "run_times": {"this_property": ["r²SCAN+rVV10 single point with band energies, 5 runs (6 atoms, 392 k-points, spin-polarised): from 21 s (bands at 90 k-points) to 41 s (bands at 320 k-points) on 16 vCPUs (AMD EPYC), summing to 2.6 min.", "BoltzTraP2, band interpolation and Boltzmann transport, 3 runs (6 atoms, 10 bands): from 3 s (44 irreducible k-points) to 4 s (225 irreducible k-points) on 4 vCPUs (AMD EPYC), summing to 11 s.", "Together these used 42 vCPU-minutes."]}}